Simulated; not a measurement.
{"formula": "YFeO3", "space_group": "Pnma", "property": "relaxed structure and ground state", "method": {"name": "PBE", "program": "dft", "in_general": "The crystal is relaxed with density functional theory in a plane-wave PAW code, using PBE, a GGA functional, with spin. DFT starts from a learned potential's guess (PET-MAD or PET-OMat) where that lies near the starting structure, and from the starting structure too where the guess goes far. A few collinear magnetic orders are tried wherever a moment survives, and the relaxation keeps the starting symmetry unless such an order lowers it. All this is at 0 K, for perfectly ordered crystals, without zero-point energy, spin–orbit coupling, a Hubbard U or long-range dispersion forces."}, "structure": {"cell": {"a": 5.653, "b": 7.644, "c": 5.285}, "sites": [["Y", "4c", 0.0725, 0.25, 0.4795], ["Fe", "4a", 0, 0, 0], ["O", "4c", 0.4587, 0.25, 0.6146], ["O", "8d", 0.1937, 0.5586, 0.6931]], "relaxed_in": "PBE", "starting_structure": "a measured one from the Crystallography Open Database", "before_relaxation": {"space_group": "Pnma", "cell": {"a": 5.588, "b": 7.595, "c": 5.274}, "sites": [["Y", "4c", 0.0685, 0.25, 0.4821], ["Fe", "4a", 0, 0, 0], ["O", "4c", 0.4603, 0.25, 0.6104], ["O", "8d", 0.1954, 0.5567, 0.6922]]}}, "values": {"volume_Å3_per_atom": 11.42, "density_g_per_cm3": 5.61, "formation_energy_eV_per_atom": -2.421, "band_gap_eV": 0.58, "least_direct_gap_eV": 0.58, "magnetic_order": "antiferromagnetic", "net_spin_moment_μB_per_formula_unit": 0.0, "largest_atomic_spin_moment_μB": 3.54}, "measured": ["Measured at an unlisted temperature: a = 5.588 Å, b = 7.595 Å and c = 5.274 Å (Acta Crystallographica B, 1995; COD 2101386). The relaxed volume is 2.0% larger. In the measured cell, the relaxed fractional coordinates put every atom within 0.03 Å of its measured place."], "notes_on_the_results": {"notes": ["Relaxed YFeO₃: space group Pnma, 20 atoms in the primitive cell, 11.42 Å³ per atom, 5.61 g/cm³", "Neighbours: Y has 8 O at 2.24 to 2.70 Å [1 more O at 3.21 Å]. Fe has 6 O (2 at 2.01, 2 at 2.02 and 2 at 2.06 Å) [FeO₆ octahedron]. O1 has 2 Fe at 2.02 Å (142° apart) and 2 Y at 2.24 and 2.30 Å. O2 has 2 Fe at 2.01 and 2.06 Å (144° apart) and 3 Y (1 at 2.29, 1 at 2.49 and 1 at 2.70 Å). The shortest Y–Fe distance is 3.08 Å, Y–Y 3.72 Å and Fe–Fe 3.82 Å.", "Formation energy: −2.421 eV per atom, from hcp Y (space group P6_3/mmc), ferromagnetic bcc Fe (space group Im-3m) and O₂ molecules.", "Magnetism: antiferromagnetic, with no net moment. Spins are opposed in all of the Fe–Fe pairs at 3.82 Å and in all at 3.87 Å. The spins form alternating (110) layers, 2.3 Å apart. The pairs that O bridges at over 140° are Fe–O–Fe at 3.82 Å (142°) and 3.87 Å (144°), all opposed. The moments within atomic spheres, whose radii are about 0.4 of each atom's shortest bond and so grow with it, are Fe ±3.54 μB.", "This is the lowest state found from 30 collinear starts. On one structure close to the final one, rougher runs with fewer k-points give the states these energies in meV per Fe, by the share of Fe–Fe pairs that are opposed: this order (all at 3.82 Å and all at 3.87 Å), −243; none at 3.82 Å and all at 3.87 Å, −151; half at 3.82 Å and half at 3.87 Å, −90; none at 3.82 Å and half at 3.87 Å, −66; parallel, 0. With each relaxed and with the full k-points, this state lies 185 meV per Fe below parallel spins. The list leaves out further states, from −55 up. In the list, the states at −151, −66 and 0 are metals.", "Band gap (PBE): 0.58 eV, direct, at the zone-boundary point k = (0, 0.5, 0.5). Here k is in the reciprocal axes of the conventional cell."]}, "run_times": {"this_calculation": ["PBE single point, 22 runs (20 atoms): from 4 s (90 k-points, light settings) to 36 s (90 k-points, spin-polarised, light settings) on 4 vCPUs (AMD EPYC), summing to 7.9 min.", "PBE single point, 20 runs (spin-polarised): from 8 s (40 atoms, 36 k-points, light settings) to 41 s (40 atoms, 48 k-points, light settings) on 16 vCPUs, summing to 7.1 min.", "PBE relaxation, 3 runs (20 atoms, spin-polarised): from 68 s to 3.0 min (both of those: 180 k-points, 9 steps) on 16 vCPUs, summing to 6.0 min.", "PBE single point with band energies, 2 runs (20 atoms, 180 k-points, spin-polarised): 36 s (bands at 166 k-points) and 62 s (bands at 29 k-points) on 16 vCPUs.", "Together these used 4.5 vCPU-hours."]}}